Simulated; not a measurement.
{"formula": "Na3Li2IO6", "space_group": "C2/m", "property": "relaxed structure and formation energy", "method": {"name": "r²SCAN", "program": "dft", "known_error": "On oxides and halides in our tests, it missed measured formation enthalpies by 0.07 eV per atom and volumes by 1% on average. Its competing phases and elements may have used any of our builds. Put on one zero, their energies agreed within 0.13 meV per atom in nine of ten, but about one magnetic run in fifty ended in another state."}, "notes": ["A learned potential took the relaxation's first steps, and DFT finished it. No distortion of lower symmetry was looked for, except any that an order of spins or orbitals brings, so the crystal may be unstable against one.", "The values with spin–orbit coupling rest on a further run, with no atom moved. All the others leave it out.", "The hull is built from a list of measured and predicted phases of these elements, in the same method. Most of those were relaxed by a learned potential and then loosely by DFT, which in a few left the potential's cell as it was.", "A label such as Na1 counts that element's sites, in the structure's order.", "The formation energy is relative to bcc Na, bcc Li, solid I₂ and O₂ molecules.", "The gap in r²SCAN is typically 20 to 30% too narrow, by our tests."], "values": {"formation_energy_eV_per_atom": -1.537, "energy_above_hull_meV_per_atom": 13, "cohesive_energy_eV_per_atom": 3.59, "band_gap_eV": 3.05, "gap_is_direct": false, "least_direct_gap_eV": 3.21, "density_g_per_cm3": 3.64, "volume_Å3_per_atom": 11.63, "magnetic_order": "none", "formation_energy_with_spin_orbit_eV_per_atom": -1.53, "band_gap_with_spin_orbit_eV": 3.06, "least_direct_gap_with_spin_orbit_eV": 3.21, "dimensions_of_bonding": 3, "is_polar": false, "nearest_neighbours_Å": {"I–O": 1.89, "Li–O": 2.0, "Na–O": 2.35}, "neighbours": {"Na1": "6 O (4 at 2.36 and 2 at 2.39 Å) [NaO₆ octahedron, angles 69 to 111°]", "Na2": "6 O (2 at 2.35, 2 at 2.36 and 2 at 2.42 Å)", "Li": "4 O (2 at 2.00 and 2 at 2.04 Å) [LiO₄, with angles of 81, 101, 103 and 176°]", "I": "6 O (4 at 1.89 and 2 at 1.90 Å) [IO₆ octahedron]", "O1": "1 I at 1.90 Å, 2 Li at 2.04 Å and 3 Na (1 at 2.39 and 2 at 2.42 Å)", "O2": "1 I at 1.89 Å, 1 Li at 2.00 Å and 3 Na (1 at 2.35 and 2 at 2.36 Å)"}, "shortest_distances_of_other_pairs_Å": {"Li–Li": 2.54, "Na–Li": 3.07, "Na–Na": 3.11}, "lowest_mixture_of_other_formulas": [{"formula": "Na5IO6", "space_group": "C2/m", "share_of_atoms": 0.6, "formation_energy_eV_per_atom": -1.462, "structure_is_from": "the Materials Project"}, {"formula": "Li5IO6", "space_group": "P3_112", "share_of_atoms": 0.4, "formation_energy_eV_per_atom": -1.684, "structure_is_from": "the Materials Project"}], "energy_above_that_mixture_meV_per_atom": 13}, "structure": {"cell": {"a": 5.582, "b": 9.985, "c": 5.196, "beta": 105.48}, "sites": [["Na", "2a", 0, 0, 0], ["Na", "4h", 0, 0.172, 0.5], ["Li", "4g", 0, 0.3727, 0], ["I", "2d", 0, 0.5, 0.5], ["O", "4i", 0.2841, 0, 0.7267], ["O", "8j", 0.1889, 0.3659, 0.7222]], "relaxed_in": "r²SCAN", "before_relaxation": {"source": "a calculated one, made by putting other elements into a structure from the Materials Project or the Crystallography Open Database and relaxing it with the learned potential PET-OMat", "space_group": "C2/m", "cell": {"a": 5.661, "b": 10.208, "c": 5.266, "beta": 105.25}, "sites": [["Na", "2a", 0, 0, 0], ["Na", "4h", 0, 0.1732, 0.5], ["Li", "4g", 0, 0.3769, 0], ["I", "2d", 0, 0.5, 0.5], ["O", "4i", 0.2839, 0, 0.7268], ["O", "8j", 0.1873, 0.3671, 0.7226]]}}, "notes_on_the_results": {"notes": ["Through its 6 O, Na1 shares edges with 4 Na, 4 Li and 2 I, and corners with 4 Na (Na–O–Na 158°) and 2 I. Through its 6 O, Na2 shares edges with 5 Na and 3 I, and corners with 2 Na (Na–O–Na 158°) and 8 Li. Through its 4 O, Li shares edges with 2 Na, 1 Li and 2 I, and corners with 8 Na. Through its 6 O, I shares edges with 8 Na and 4 Li, and corners with 2 Na.", "Another structure of this formula, one from Alexandria in space group C2/m too but with its atoms arranged differently, lies 9 meV per atom below the crystal. That structure has a formation energy of −1.547 eV per atom and 10.6 Å³ per atom, and is listed with 12 atoms in its primitive cell. On its own mesh of k-points, that structure's gap is 3.2 eV in r²SCAN.", "No moments survive from a start with parallel spins.", "The band gap is indirect, from the zone-boundary point k = (0, 1, 0.5) to Γ. The least direct gap lies at Γ. Here k is in the reciprocal axes of the conventional cell."]}, "run_times": {"relaxation_and_ground_state": ["The learned potential PET-MAD, first guess at the structure, which DFT may not use (12 atoms): 14 s on 4 vCPUs (AMD EPYC).", "r²SCAN single point, 3 runs (12 atoms): from 5 s (45 k-points) to 14 s (288 k-points) on 4 vCPUs (Intel Xeon), summing to 32 s.", "r²SCAN relaxation (12 atoms, 80 k-points, 6 steps): 13 s on 4 vCPUs (Intel Xeon).", "r²SCAN single point with band energies (12 atoms, 80 k-points, bands at 145 k-points): 7 s on 16 vCPUs (Intel Xeon).", "r²SCAN single point with band energies, 2 runs (12 atoms, 80 k-points): 5 s (bands at 15 k-points) and 10 s (bands at 25 k-points) on 4 vCPUs (Intel Xeon).", "r²SCAN+SOC single point with band energies (12 atoms, 45 k-points, bands at 12 k-points): 5 s on 16 vCPUs (Intel Xeon).", "Together these used 8.1 vCPU-minutes."]}}